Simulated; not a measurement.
{"material": "amorphous Mo₇₁Zr₂₉", "family": "amorphous metals", "design": {"base": "Mo", "second": "Zr", "second_percent": 29, "third": null, "third_percent": 0, "fourth": null, "fourth_percent": 0}, "nominal_atomic_percent": {"Mo": 71.0, "Zr": 29.0}, "method": "One cell of this glass, which learned potentials quenched from the melt and DFT then relaxed. One cell's values scatter about the glass's. So fast a quench leaves more disorder than a real glass has, and the composition may really crystallise or unmix. VASP then calculated the cells in r²SCAN at one k-point, without spin. A cell counts as relaxed if no force is over 0.15 eV/Å. For the moduli, our DFT code relaxed the atoms of this cell further, to a tolerance of 0.01 eV/Å, in r²SCAN at one k-point, at VASP's volume and with spin treated as in VASP. No atom moved by more than 0.02 Å. Our DFT code then relaxed the atoms again under each of six strains, at ±1%. A cell gives no moduli if an atom then moves by over 0.15 Å. One k-point is coarse for a metal, so a finer mesh could move the moduli either way. The moduli are Voigt's averages, an upper bound. Neighbours are counted within the mean of their solid-angle shells, and their means are over the atoms. The mean bond length averages each kind of bond's median. The formation energy is from the elements' crystals and molecules, whose runs had their own cutoff and k-meshes, with no correction.", "check_against_measurements": {"summary": "Against measurements on amorphous metals, this method's mean error, and its root-mean-square error in a change, were: density 3% high and 9% (31 cases); Young's modulus 9% low and 17% (58 cases, and 2 with no value). Over amorphous materials of all sorts, they were 1% high and 2% for 50 bond lengths, and 1% high and 13% for 53 coordination numbers. No formation energy or thermal conductivity was compared. Magnetisations were compared almost only for alloys rich in Fe, Co and Ni. The spins start parallel, so a dilute alloy can keep a moment here and really be no ferromagnet, as Co₄₅Y₅₅ did, with 0.12 T. Moduli for which DFT relaxed the atoms under strain, as here, weren't compared with measurements. In those that were, a learned potential proposed how the atoms shift, which relaxes them less fully, and so gives stiffer values. So this record's method is probably further below measured moduli, on average, than that comparison shows.", "properties": {"density": {"bar": "missed, with an error in a change of 9%, against a bar of 5.5% and 80% for predicting no change", "least_change_taken_as_resolved": "10%"}, "Young's modulus": {"bar": "unchecked", "least_change_taken_as_resolved": "22%"}}}, "atoms_in_the_cell": {"Mo": 71, "Zr": 29}, "density_g_per_cm3": 8.723, "youngs_modulus_gpa": 91.604, "mean_coordination": 12.86, "mean_bond_length_angstrom": 2.99, "formation_energy_ev_per_atom": 0.205, "bulk_modulus_gpa": 173.245, "shear_modulus_gpa": 32.441, "failures": [], "structure_from_the_learned_potential": {"cubic_cell_side_angstrom": 12.178, "positions_angstrom": {"Mo": [[5.305, 5.442, 4.789], [0.634, 4.495, 1.563], [8.861, 3.489, 3.161], [8.289, 10.979, 1.863], [4.718, 1.9, 8.292], [0.216, 0.767, 5.094], [6.356, 3.602, 2.812], [2.251, 11.032, 6.295], [3.252, 11.929, 8.864], [4.742, 1.574, 2.217], [9.107, 6.983, 8.012], [7.865, 8.213, 10.084], [10.808, 10.243, 1.679], [8.641, 0.796, 9.603], [0.75, 10.818, 3.961], [3.715, 9.554, 8.045], [6.864, 8.886, 2.193], [2.777, 9.444, 3.667], [4.868, 7.684, 3.424], [8.879, 5.567, 10.217], [5.721, 4.025, 7.291], [3.156, 0.241, 4.18], [10.259, 0.647, 7.25], [11.207, 9.772, 11.32], [11.566, 10.458, 6.556], [5.161, 10.794, 3.379], [10.355, 0.384, 0.125], [11.945, 7.406, 0.814], [5.63, 6.283, 1.508], [11.233, 7.505, 10.1], [6.669, 5.948, 8.795], [4.467, 0.988, 11.294], [0.996, 6.053, 6.494], [8.19, 11.445, 6.628], [4.553, 8.912, 5.624], [2.903, 4.239, 5.739], [9.522, 1.962, 5.31], [7.13, 1.538, 7.141], [1.106, 4.931, 10.664], [1.601, 8.468, 11.303], [9.201, 8.554, 5.795], [2.069, 4.242, 8.166], [1.823, 7.072, 2.217], [10.619, 5.774, 2.409], [8.667, 10.874, 11.456], [12.163, 2.579, 11.515], [11.394, 3.159, 3.62], [10.403, 3.033, 1.191], [0.797, 0.476, 7.933], [2.746, 6.801, 4.626], [2.514, 2.157, 9.75], [1.664, 7.05, 9.038], [6.298, 6.26, 11.288], [6.551, 9.445, 11.802], [9.683, 2.938, 10.678], [10.968, 0.127, 9.859], [2.645, 1.586, 6.659], [3.589, 10.564, 10.989], [11.432, 7.878, 7.299], [1.153, 9.727, 1.34], [7.466, 3.788, 5.262], [1.883, 2.511, 3.871], [7.156, 6.366, 6.272], [5.821, 11.612, 0.84], [0.771, 5.102, 4.072], [9.924, 0.911, 2.734], [1.706, 8.59, 6.368], [12.118, 2.48, 9.072], [9.473, 8.323, 3.039], [7.156, 9.582, 4.678], [10.884, 5.228, 11.788]], "Zr": [[7.783, 6.305, 3.467], [12.007, 8.062, 4.159], [3.072, 6.035, 0.056], [4.59, 8.007, 10.04], [4.144, 4.662, 9.794], [5.265, 3.629, 0.274], [7.222, 0.719, 3.943], [6.833, 3.003, 9.988], [2.504, 2.675, 0.461], [4.067, 6.602, 7.264], [6.204, 11.44, 9.574], [11.361, 5.203, 8.652], [1.207, 12.041, 11.22], [3.031, 11.779, 1.524], [9.606, 9.932, 8.682], [10.16, 5.542, 5.413], [7.687, 1.59, 0.627], [4.067, 8.944, 0.974], [5.24, 11.643, 6.417], [8.917, 3.664, 7.777], [12.125, 3.175, 6.369], [3.58, 4.524, 2.821], [6.652, 8.86, 7.623], [9.093, 7.834, 0.337], [9.944, 10.976, 4.425], [0.849, 9.91, 8.931], [8.147, 4.737, 0.622], [4.867, 2.379, 5.097], [0.368, 0.905, 1.994]]}}, "structure_relaxed_by_dft": {"cubic_cell_side_angstrom": 12.165, "positions_angstrom": {"Mo": [[5.271, 5.271, 4.823], [0.679, 4.432, 1.521], [8.869, 3.472, 3.12], [8.279, 10.834, 1.834], [4.638, 1.937, 8.275], [0.173, 0.756, 5.143], [6.341, 3.532, 2.778], [2.133, 11.095, 6.474], [3.318, 11.95, 8.972], [4.826, 1.533, 2.224], [9.059, 7.004, 7.967], [7.817, 8.307, 9.94], [10.791, 10.128, 1.69], [8.8, 0.842, 9.45], [0.446, 10.793, 3.928], [3.731, 9.561, 8.111], [6.929, 8.469, 1.886], [2.661, 9.486, 3.596], [4.985, 7.692, 3.662], [8.824, 5.635, 10.207], [5.662, 4.025, 7.307], [3.037, 12.081, 4.361], [10.261, 0.593, 7.225], [11.362, 9.809, 11.317], [11.602, 10.412, 6.443], [5.334, 10.708, 3.212], [10.362, 0.359, 0.192], [12.055, 7.326, 0.867], [5.423, 6.183, 1.683], [11.256, 7.58, 10.066], [6.619, 5.992, 8.774], [4.515, 1.018, 11.311], [1.031, 6.054, 6.461], [8.103, 11.468, 6.682], [4.359, 9.291, 5.469], [2.855, 4.163, 5.75], [9.507, 1.953, 5.286], [7.142, 1.522, 7.148], [1.029, 4.945, 10.618], [1.594, 8.401, 11.297], [9.14, 8.513, 5.743], [1.954, 4.174, 8.157], [2.076, 7.066, 2.254], [10.572, 5.746, 2.364], [8.717, 10.9, 11.426], [0.132, 2.513, 11.525], [11.404, 3.102, 3.608], [10.459, 3.013, 1.126], [0.724, 0.659, 8.103], [2.84, 6.822, 4.679], [2.451, 2.267, 9.779], [1.648, 7.059, 8.989], [6.228, 6.452, 11.458], [6.596, 9.509, 11.727], [9.593, 3.018, 10.728], [11.104, 0.146, 9.989], [2.616, 1.585, 6.694], [3.713, 10.576, 11.044], [11.39, 7.932, 7.274], [1.188, 9.662, 1.377], [7.459, 3.7, 5.246], [1.862, 2.428, 3.869], [7.126, 6.28, 6.261], [5.886, 11.641, 0.8], [0.75, 5.117, 3.978], [9.937, 0.842, 2.728], [1.7, 8.587, 6.409], [11.65, 2.629, 9.127], [9.466, 8.26, 2.933], [7.155, 9.582, 4.513], [10.883, 5.242, 11.717]], "Zr": [[7.766, 6.264, 3.555], [11.987, 8.019, 4.185], [3.028, 5.982, 0.043], [4.583, 8.04, 10.03], [4.131, 4.724, 9.718], [5.31, 3.694, 0.18], [7.218, 0.671, 3.904], [6.807, 2.961, 9.927], [2.592, 2.643, 0.509], [4.078, 6.694, 7.2], [6.309, 11.435, 9.513], [11.301, 5.28, 8.589], [1.346, 11.979, 11.3], [3.08, 11.759, 1.652], [9.623, 9.995, 8.683], [10.151, 5.533, 5.385], [7.733, 1.636, 0.645], [4.132, 8.866, 1.009], [5.203, 11.694, 6.446], [8.853, 3.686, 7.767], [12.078, 3.166, 6.366], [3.507, 4.413, 2.838], [6.593, 8.882, 7.466], [9.2, 7.898, 0.177], [9.8, 10.921, 4.447], [0.896, 9.972, 8.946], [8.146, 4.863, 0.661], [4.788, 2.269, 5.034], [0.399, 0.874, 1.967]]}}, "run_times": ["tight r²SCAN relaxation in our DFT code, 6 runs (100 atoms): 34 to 73 s each on 16 vCPUs (AMD EPYC, Intel Xeon).", "r²SCAN relaxations in our DFT code at a strain of each sign, 32 runs (100 atoms): 58 to 214 s each on 16 vCPUs (AMD EPYC, Intel Xeon)."]}